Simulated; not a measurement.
{"material": "amorphous SiO₂/largely crystalline HfO₂ with an oxide layer of 50% Pa and 50% Ti, at 3.6×10¹⁴ cations/cm²", "family": "thinner and thicker dipole layers between amorphous silica and largely crystalline hafnia", "design": {"dopant": "Pa", "codopant": "Ti", "share": 50, "cations": 4}, "added_cations_1e14_per_cm2": {"Pa": 1.81, "Ti": 1.81}, "method": "Learned potentials made this structure. NEP89 quenched the two films, and PET-MAD relaxed them, and then, with every mass set to 25 u, melted the middle of the stack at 5000 K, held it at 3200 K for 4.5 ps, cooled it to 1400 K in 9 ps and then to 100 K, and relaxed it. r²SCAN at 500 eV (PAW, Γ point, dipole correction) then relaxed it for up to 12 steps, towards 0.12 eV/Å. Atoms tagged 0 stayed where the potentials put them, and those tagged 2 moved as one body. The undoped stacks' and crystalline oxides' values were calculated beforehand in the DFT code, with the same PAW files. A threshold shift is the vacuum step of a blank, which is the same stack with a layer of HfO₂, less this stack's. The blank's layer has as many cations as this one. What HSE06 adds to the blank is taken from a blank with eight. No cell was tested for whether bonds still join the silica to the hafnia.", "check_against_measurements": "At this dose the method failed its check. With La, Al and Y, mean shifts from the blank were 0.165 V off, where predicting no shift gives 0.166, though the three came out in the measured order. From the stack with no layer, which wasn't the check's zero, they were 0.05 V off. The measured values were interpolated or scaled from other doses, and the other elements and quantities are unchecked at this one. No measured shift was compared for Pa. Measured with Ti alone, in other stacks: about +0.25 V for 1 nm of its oxide (Maeng et al., Applied Physics Letters 96, 082905, 2010).", "limits": "There is no silicon channel, gate metal or fixed charge, and the layer was put at the interface by hand. The potentials have no explicit long-range electrostatics. PET-MAD's energies favour large dipoles more than r²SCAN's do, so it probably exaggerates differences between layers. The slab's free faces can set its gap. The melt's height is fixed by an assumed volume for each oxide, which the added thickness mostly repeats.", "note": "This is one small glass. Its step scatters from glass to glass by 0.6 to 1.2 V, depending on the layer, so only the mean of many is a prediction. A state's shares are as the DFT code divides it among the atoms, and another division would give other shares.", "zero_of_the_shifts": "The blank only adds HfO₂ to HfO₂, which should shift nothing, yet its vacuum step lies 0.21 ± 0.05 V from that of the stack with no layer, for an unknown cause. So the zero of these shifts is unsure by about that much, and those from the blank were mostly more negative than the measured ones. This layer's mean shift is negative from the blank and positive from the stack with no layer, so the calculation doesn't show which way it moves a threshold.", "threshold_shift_of_all_cells_V": {"mean": -0.113, "standard_error": 0.058, "cells": 128, "mean_from_the_stack_with_no_layer": 0.1}, "r2SCAN": {"vacuum_step_hafnia_less_silica_eV": -1.887, "slab_gap_eV": 2.393, "highest_filled_state_shares": {"O": 0.96, "Si": 0.04, "Hf": 0.0, "Pa": 0.0, "Ti": 0.0}, "lowest_empty_state_shares": {"O": 0.13, "Si": 0.0, "Hf": 0.01, "Pa": 0.78, "Ti": 0.08}, "threshold_shift_V": 0.035, "largest_force_left_eV_per_angstrom": 0.113, "dopants": {"Pa": {"effective_coordination_number": 5.05, "oxygen_bond_angstrom": 2.176, "share_of_its_oxygens_on_Si": 0.2, "share_of_its_oxygens_on_Hf": 0.7}, "Ti": {"effective_coordination_number": 4.33, "oxygen_bond_angstrom": 1.849, "share_of_its_oxygens_on_Si": 0.22, "share_of_its_oxygens_on_Hf": 0.67}}, "Si_O_Si_bridges": 44, "oxygens_on_one_Si": 7, "O_O_bonds": 0}, "structure_from_the_learned_potentials": {"cell_angstrom": [10.5, 10.5, 28.0], "elements": "O O O O Si O Si O O O O O Si O O Si Si Si O Si Si O O O Si O Si O O Si O O O Si O O O O O Si Si O O Si O O O O O Si Si O O O O O O Si Si O Si O O O Si Si O O Si O O Si O O Hf Hf O O O O O O O O O Hf Hf O Hf O Hf Hf Hf Hf O O Hf O Hf O O O O O O O O Hf Hf O Hf Hf Hf O O O Hf O O O O O O Hf O Hf O O O O O O Hf Hf O O O Hf O O O O Hf Hf O O O Pa O Ti O O O Pa Ti O O", "tags": "1011000011011110101110010000111011011111000100010111010000001110010100101121121211222112121112222122121112122222112222212112111112122121111222121111111111111", "positions_angstrom": [[4.861, 7.525, 10.231], [8.443, 6.073, 7.778], [5.442, 3.874, 17.018], [5.201, 9.799, 11.733], [9.724, 2.888, 8.26], [2.887, 0.908, 7.964], [4.263, 3.494, 6.932], [10.034, 6.24, 5.769], [0.681, 8.977, 10.157], [0.757, 9.437, 12.667], [4.219, 4.968, 6.265], [8.346, 6.264, 10.426], [3.509, 1.835, 9.222], [3.959, 5.059, 10.316], [10.477, 4.693, 13.275], [7.697, 0.242, 5.79], [10.335, 0.202, 13.156], [8.454, 5.959, 6.145], [7.061, 1.369, 11.201], [3.303, 3.889, 11.226], [5.183, 8.158, 11.707], [3.634, 6.554, 8.127], [2.22, 6.694, 5.963], [9.59, 0.898, 11.895], [1.938, 1.7, 6.878], [7.77, 4.581, 5.555], [6.352, 8.117, 6.049], [4.83, 7.526, 5.905], [6.252, 5.485, 9.062], [5.928, 0.321, 10.685], [8.689, 3.391, 11.721], [3.028, 2.708, 6.176], [8.906, 8.8, 8.917], [7.937, 5.489, 9.129], [8.655, 2.882, 7.072], [9.103, 1.935, 9.501], [1.619, 6.526, 14.041], [4.394, 3.363, 12.316], [2.708, 2.546, 10.475], [8.619, 1.896, 11.058], [7.491, 9.409, 8.433], [9.236, 10.458, 5.346], [0.541, 7.594, 7.863], [0.271, 8.331, 11.599], [6.641, 9.567, 5.317], [3.904, 3.24, 8.524], [10.012, 4.357, 8.894], [6.693, 9.789, 9.733], [6.643, 8.289, 7.632], [4.69, 6.149, 9.389], [8.903, 4.316, 13.048], [0.852, 6.823, 11.623], [7.672, 0.173, 7.424], [9.184, 8.162, 11.899], [0.144, 10.117, 7.631], [0.609, 8.67, 5.462], [5.844, 3.1, 6.761], [0.024, 8.908, 8.711], [0.727, 7.261, 6.263], [7.322, 1.73, 5.237], [8.086, 6.99, 11.856], [0.774, 1.208, 13.984], [2.181, 4.626, 12.107], [1.306, 0.767, 5.706], [0.179, 10.134, 6.0], [1.161, 5.688, 12.737], [0.671, 2.4, 7.679], [6.67, 7.662, 12.081], [3.73, 6.478, 6.529], [7.495, 7.1, 5.503], [4.768, 1.062, 9.847], [7.357, 3.101, 6.144], [6.88, 6.265, 16.549], [8.066, 0.201, 16.939], [7.431, 7.125, 22.335], [2.847, 3.525, 18.967], [8.254, 3.662, 14.341], [8.579, 1.876, 22.762], [4.704, 2.388, 18.916], [8.905, 3.627, 20.949], [5.368, 0.2, 17.158], [10.435, 8.902, 19.111], [3.329, 5.372, 22.76], [0.932, 3.623, 20.757], [0.892, 8.875, 22.715], [9.044, 1.963, 17.48], [6.88, 4.456, 15.57], [8.58, 8.874, 22.763], [6.502, 3.699, 18.706], [6.18, 3.628, 20.75], [1.178, 0.16, 18.684], [1.594, 1.659, 15.712], [8.628, 6.663, 17.559], [7.432, 3.626, 22.336], [3.335, 8.879, 22.759], [6.139, 8.877, 22.704], [4.771, 8.878, 21.229], [1.626, 7.017, 16.656], [10.023, 8.876, 21.24], [3.334, 1.876, 22.758], [7.443, 8.322, 18.319], [3.651, 3.626, 20.942], [5.727, 2.707, 14.976], [2.413, 8.957, 18.589], [2.714, 0.492, 16.987], [3.655, 7.126, 20.949], [7.995, 3.632, 17.182], [4.77, 1.878, 21.229], [7.434, 0.124, 22.336], [0.89, 1.877, 22.717], [10.022, 1.877, 21.241], [2.184, 3.624, 22.339], [6.736, 10.245, 18.59], [4.175, 7.567, 12.816], [8.904, 7.129, 20.944], [6.134, 5.377, 22.707], [2.184, 7.126, 22.34], [6.181, 7.124, 20.748], [0.933, 7.129, 20.756], [4.774, 5.241, 19.179], [3.654, 0.128, 20.942], [1.951, 5.248, 18.444], [9.614, 5.58, 16.096], [2.189, 0.125, 22.341], [3.533, 8.878, 15.257], [5.829, 6.901, 18.486], [0.156, 2.973, 16.349], [10.072, 1.621, 19.082], [2.146, 1.765, 19.291], [0.887, 5.38, 22.708], [4.44, 7.273, 17.009], [8.577, 5.378, 22.759], [4.768, 5.375, 21.231], [1.204, 7.246, 18.683], [6.138, 1.879, 22.703], [5.079, 8.903, 19.035], [7.356, 5.564, 18.913], [3.862, 9.255, 17.228], [7.349, 1.753, 18.775], [8.907, 0.126, 20.95], [0.933, 0.125, 20.76], [6.182, 0.125, 20.75], [4.525, 2.066, 16.649], [10.018, 5.379, 21.235], [9.47, 8.142, 16.433], [2.987, 4.695, 15.016], [10.063, 6.039, 18.806], [3.722, 6.901, 14.805], [8.199, 5.785, 12.911], [4.344, 3.593, 14.104], [2.724, 3.087, 17.015], [0.159, 0.378, 16.765], [5.342, 5.23, 14.376], [1.043, 5.055, 16.212], [9.336, 9.78, 15.973], [9.223, 10.118, 14.205], [3.392, 2.05, 14.866]]}, "structure_after_r2SCAN": {"cell_angstrom": [10.5, 10.5, 28.0], "elements": "O O O O Si O Si O O O O O Si O O Si Si Si O Si Si O O O Si O Si O O Si O O O Si O O O O O Si Si O O Si O O O O O Si Si O O O O O O Si Si O Si O O O Si Si O O Si O O Si O O Hf Hf O O O O O O O O O Hf Hf O Hf O Hf Hf Hf Hf O O Hf O Hf O O O O O O O O Hf Hf O Hf Hf Hf O O O Hf O O O O O O Hf O Hf O O O O O O Hf Hf O O O Hf O O O O Hf Hf O O O Pa O Ti O O O Pa Ti O O", "tags": "1011000011011110101110010000111011011111000100010111010000001110010100101121121211222112121112222122121112122222112222212112111112122121111222121111111111111", "positions_angstrom": [[4.826, 7.518, 10.264], [8.443, 6.073, 7.778], [5.557, 3.765, 17.08], [5.2, 9.799, 11.737], [9.724, 2.888, 8.26], [2.887, 0.908, 7.964], [4.263, 3.494, 6.932], [10.034, 6.24, 5.769], [0.702, 8.977, 10.15], [0.794, 9.491, 12.648], [4.219, 4.968, 6.265], [8.384, 6.256, 10.426], [3.521, 1.83, 9.221], [3.993, 5.033, 10.32], [10.509, 4.7, 13.249], [7.697, 0.242, 5.79], [10.389, 0.252, 13.168], [8.454, 5.959, 6.145], [7.085, 1.356, 11.214], [3.326, 3.875, 11.23], [5.206, 8.156, 11.72], [3.634, 6.554, 8.127], [2.22, 6.694, 5.963], [9.629, 0.976, 11.938], [1.938, 1.7, 6.878], [7.77, 4.581, 5.555], [6.352, 8.117, 6.049], [4.83, 7.526, 5.905], [6.258, 5.51, 9.077], [5.939, 0.319, 10.691], [8.673, 3.436, 11.698], [3.028, 2.708, 6.176], [8.907, 8.8, 8.92], [7.937, 5.492, 9.132], [8.655, 2.882, 7.072], [9.111, 1.939, 9.509], [1.739, 6.44, 14.102], [4.406, 3.343, 12.333], [2.721, 2.532, 10.483], [8.631, 1.923, 11.066], [7.491, 9.409, 8.433], [9.236, 10.458, 5.346], [0.541, 7.594, 7.863], [0.301, 8.366, 11.605], [6.641, 9.567, 5.317], [3.904, 3.24, 8.524], [10.012, 4.357, 8.894], [6.694, 9.785, 9.735], [6.643, 8.289, 7.632], [4.688, 6.152, 9.396], [8.935, 4.351, 13.024], [0.906, 6.872, 11.708], [7.672, 0.173, 7.424], [9.216, 8.195, 11.882], [0.144, 10.117, 7.631], [0.609, 8.67, 5.462], [5.844, 3.1, 6.761], [0.024, 8.908, 8.711], [0.727, 7.261, 6.263], [7.322, 1.73, 5.237], [8.127, 7.012, 11.834], [0.862, 1.214, 14.016], [2.21, 4.633, 12.096], [1.306, 0.767, 5.706], [0.179, 10.134, 6.0], [1.21, 5.687, 12.768], [0.671, 2.4, 7.679], [6.714, 7.692, 12.042], [3.73, 6.478, 6.529], [7.495, 7.1, 5.503], [4.795, 1.075, 9.837], [7.357, 3.101, 6.144], [7.011, 6.161, 16.593], [8.206, 0.102, 16.989], [7.597, 7.023, 22.383], [3.015, 3.41, 19.013], [8.311, 3.666, 14.316], [8.744, 1.773, 22.811], [4.866, 2.285, 18.962], [9.071, 3.524, 20.998], [5.502, 0.112, 17.196], [10.595, 8.808, 19.147], [3.494, 5.27, 22.808], [1.097, 3.52, 20.805], [1.058, 8.772, 22.764], [9.194, 1.856, 17.526], [6.957, 4.371, 15.599], [8.746, 8.771, 22.811], [6.654, 3.581, 18.744], [6.345, 3.525, 20.798], [1.322, 0.065, 18.731], [1.718, 1.561, 15.754], [8.773, 6.589, 17.56], [7.597, 3.523, 22.384], [3.5, 8.777, 22.807], [6.304, 8.774, 22.752], [4.936, 8.775, 21.278], [1.787, 6.901, 16.721], [10.188, 8.774, 21.289], [3.499, 1.774, 22.807], [7.586, 8.231, 18.349], [3.816, 3.523, 20.99], [5.808, 2.651, 14.997], [2.573, 8.861, 18.657], [2.84, 0.382, 17.02], [3.82, 7.024, 20.998], [8.093, 3.481, 17.172], [4.936, 1.775, 21.278], [7.6, 0.022, 22.384], [1.055, 1.775, 22.766], [10.188, 1.774, 21.29], [2.35, 3.522, 22.388], [6.877, 10.15, 18.625], [4.272, 7.539, 12.888], [9.069, 7.026, 20.993], [6.299, 5.274, 22.755], [2.35, 7.023, 22.389], [6.346, 7.022, 20.796], [1.098, 7.026, 20.804], [4.914, 5.146, 19.224], [3.819, 0.026, 20.991], [2.063, 5.111, 18.494], [9.77, 5.458, 16.151], [2.354, 0.023, 22.39], [3.625, 8.786, 15.33], [5.971, 6.797, 18.513], [0.295, 2.878, 16.436], [10.231, 1.517, 19.125], [2.32, 1.65, 19.341], [1.052, 5.278, 22.756], [4.6, 7.195, 17.03], [8.742, 5.276, 22.808], [4.933, 5.273, 21.28], [1.373, 7.163, 18.738], [6.304, 1.776, 22.751], [5.23, 8.805, 19.079], [7.505, 5.45, 18.917], [4.005, 9.166, 17.285], [7.52, 1.641, 18.847], [9.072, 0.023, 20.998], [1.098, 0.022, 20.809], [6.347, 0.022, 20.798], [4.66, 1.966, 16.663], [10.184, 5.276, 21.284], [9.584, 8.056, 16.384], [3.054, 4.59, 15.044], [10.21, 5.994, 18.808], [3.804, 6.834, 14.844], [8.25, 5.833, 12.922], [4.386, 3.523, 14.137], [2.854, 2.978, 17.053], [0.288, 0.282, 16.79], [5.389, 5.18, 14.452], [1.183, 4.936, 16.325], [9.459, 9.712, 15.973], [9.295, 10.142, 14.224], [3.51, 1.936, 14.889]]}, "run_times": ["melt and quench of 2 cells with the learned potential PET-MAD, 64 runs (157 atoms): 2,881 to 5,072 s each on 4 vCPUs (AMD EPYC, Intel Xeon).", "r²SCAN relaxation, 128 runs (157 atoms): 194 to 1,286 s each on 16 vCPUs (AMD EPYC, Intel Xeon).", "HSE06 single point, 4 runs (157 atoms): 409 to 692 s each on 16 vCPUs (AMD EPYC)."]}